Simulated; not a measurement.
{"formula": "Ti8C4O3", "space_group": "C2/m", "property": "surface energy and work function", "of": {"face": "(0 1 0)", "terminations": ["Ti4C2O, with Ti4C2O2 at 2.15 Å beneath it as cut", "Ti4C2O2, with Ti4C2O at 2.15 Å beneath it as cut"]}, "method": {"name": "r²SCAN on a slab", "program": "dft", "known_error": "In our r²SCAN tests, work functions were 0.2 eV too low on average and up to 0.7 (37 faces of 16 crystals), and five elements' mean surface energies within 21% of measurement; compounds' are untested."}, "notes": ["The surface stress is rough: in our test on one face of a metal, it went from 0.8 to 1.9 N/m with the mesh and the thickness.", "The slab's two sides differ, so its energy and stress are their means, and any pair of numbers is in the order of the terminations.", "The slab is bare and stoichiometric. A learned potential (PET-OMat) chose its cut and starting positions, from which r²SCAN relaxed it, with its middle held. A reconstruction may have been missed, and no other thickness was tried."], "structure": {"cell": {"a": 8.567, "b": 8.607, "c": 6.041, "beta": 134.81}, "sites": [["Ti", "4g", 0, 0.2373, 0], ["Ti", "4h", 0, 0.2587, 0.5], ["Ti", "4i", 0.2509, 0, 0.4848], ["Ti", "4i", 0.2571, 0, 0.012], ["C", "2a", 0, 0, 0], ["C", "2d", 0, 0.5, 0.5], ["C", "4e", 0.25, 0.25, 0], ["O", "2b", 0, 0.5, 0], ["O", "4f", 0.25, 0.25, 0.5]], "relaxed_in": "r²SCAN", "starting_structure": "a calculated one from the Alexandria database", "slab": {"atoms": 45, "thickness_A": 12.9, "surface_cell": {"a": 6.04, "b": 6.08, "gamma": 90.0}}}, "values": {"mean_surface_energy_J_per_m2": 1.69, "work_function_eV": [3.29, 3.28], "mean_tensile_surface_stress_averaged_over_directions_N_per_m": 3.5, "outer_atoms_move_out_from_slab_middle_A": [{"Ti": -0.12, "C": 0.07, "O": 0.06}, {"Ti": {"least": -0.26, "greatest": -0.02}, "C": 0.12, "O": -0.03}]}, "ground_state": {"method": "r²SCAN", "program": "dft", "energy_above_hull_meV_per_atom": 39, "magnetic_order": "none"}, "notes_on_the_results": {"notes": ["The cut breaks 38.1 Ti–Ti (2.91 to 3.14 Å), 10.9 Ti–C (2.04 to 2.15 Å) and 8.2 Ti–O (2.15 to 2.26 Å) bonds per nm², for the two new faces together."]}, "run_times": {"this_property": ["The learned potential PET-OMat, first guess at the structure, which DFT may not use (15 atoms): 8 s on 4 vCPUs (AMD EPYC).", "The learned potential PET-OMat, screening and relaxations of candidate slabs, 4 runs (at most 112 atoms): from 27 s (1 face) to 2.0 min (12 faces) on 16 vCPUs (AMD EPYC), summing to 4.1 min.", "r²SCAN relaxation in a fixed cell, 4 runs (45 atoms, 36 k-points, cell with vacuum): from 45 s (5 steps) to 98 s (6 steps) on 16 vCPUs (AMD EPYC), summing to 4.6 min.", "r²SCAN single point, 7 runs: from 20 s (15 atoms, 1,296 k-points) to 1.9 min (45 atoms, 81 k-points, cell with vacuum) on 16 vCPUs (AMD EPYC), summing to 7.1 min.", "Together these used 4.2 vCPU-hours.", "These runs were for 4 cuts of its faces together."]}}